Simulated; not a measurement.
{"formula": "NiIr2Zn5", "space_group": "I4/mmm", "property": "magnetic moments under pressure", "method": {"name": "r²SCAN, from cells of slightly less and more volume with the shape and atoms relaxed, at 0 K", "program": "dft", "known_error": "In our tests of r²SCAN on three strongly magnetic metals, the net moment's fall with pressure was within 12% of the measured one in two of them, but three times too small in YFe₂, and in 29 crystals whose d ln m/d ln V was 1 or more, another meta-GGA found no magnetic order in half, and typically differed by a factor of two in the rest."}, "notes": ["The values leave out spin–orbit coupling."], "caution": "The crystal's structure or ground state is in some doubt; see the notes after the results.", "structure": {"cell": {"a": 5.862, "c": 6.122}, "sites": [["Ni", "2a", 0, 0, 0], ["Ir", "4c", 0, 0.5, 0], ["Zn", "2b", 0, 0, 0.5], ["Zn", "8f", 0.25, 0.25, 0.25]], "relaxed_in": "r²SCAN", "starting_structure": "a calculated one from the Alexandria database"}, "values": {"log_moment_slope_with_log_volume": null, "hydrostatic_bulk_modulus_GPa": 183}, "ground_state": {"method": "r²SCAN", "program": "dft", "energy_above_hull_meV_per_atom": 56, "magnetic_order": "ferromagnetic"}, "notes_on_the_results": {"notes": ["With 2% less and more volume (steps of 0.02 in ln V), and the shape and atoms relaxed, in the same magnetic order, the pressure changes by +3.83 and −3.47 GPa, which is a bulk modulus of 183 GPa. Each 1% of volume changes a by 0.37% and c by 0.25%.", "The moments are too weak for a slope, at 0.044 μB per atom. From the squeezed cell to the stretched one, the integral of the spin density's size is 0.042, 0.044 and 0.047 μB per atom.", "The remaining notes are on the crystal's structure and ground state.", "DFT often gives a metal weak moments that the real one lacks, so this one's may not be real."]}, "run_times": {"this_property": ["r²SCAN relaxation in a fixed cell, 7 runs (8 atoms, 864 k-points, spin-polarised, 1 step): 8 to 16 s each on 16 vCPUs (AMD EPYC), summing to 88 s."]}}